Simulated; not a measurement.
{"formula": "CrMnAl", "space_group": "I4mm", "property": "surface energy and work function", "of": {"face": "(1 0 1)", "terminations": ["Mn, with Cr at 1.01 Å beneath it as cut", "Al, with Cr at 0.95 Å beneath it as cut"]}, "method": {"name": "r²SCAN on a slab", "program": "dft", "known_error": "In our r²SCAN tests on four faces of Fe and Ni, work functions were 0.25 to 1.0 eV too low, and Fe's mean surface energy matched measurement; other magnets' are untested."}, "notes": ["The slab was started in the crystal's magnetic order, and no other was tried at the face.", "The surface stress is rough: in our test on one face of a metal, it went from 0.8 to 1.9 N/m with the mesh and the thickness.", "The moments are sizes, for each element's outermost atoms, however deep those lie. Each is within a sphere whose radius is about 0.4 of its atom's shortest bond, so a change in that bond at the face changes the value by that alone.", "The cut breaks 20.8 Mn–Al (2.65 to 2.88 Å), 13.9 Cr–Al (2.68 Å), 13.9 Cr–Mn (2.58 Å) and 6.9 Al–Al (3.11 Å) bonds per nm², for the two new faces together.", "The slab's two sides differ, so its energy and stress are their means, and any pair of numbers is in the order of the terminations.", "The slab is bare and stoichiometric. A learned potential (PET-OMat) chose its cut and starting positions, from which r²SCAN relaxed it, with its middle held. A reconstruction may have been missed, and no other thickness was tried.", "The remaining notes are on the crystal's structure and ground state.", "r²SCAN puts the magnetic metals Cr, Fe and Co too low in energy beside many of their compounds, so one that has been made can seem unstable, most of all where that element is among its competing phases.", "r²SCAN can give a metal moments that are too large, or that the real one lacks, and can choose the wrong order.", "r²SCAN's large moments on Cr or Mn made several metals' volumes over 5% too large in our tests."], "values": {"mean_surface_energy_J_per_m2": 1.93, "work_function_eV": [3.97, 4.28], "mean_tensile_surface_stress_averaged_over_directions_N_per_m": 1.4, "outer_atoms_move_out_from_slab_middle_A": [{"Mn": 0.01}, {"Al": -0.11}], "moment_within_spheres_of_topmost_atoms_μB": [{"Mn": 3.99, "Cr": 3.28}, {"Mn": 3.23, "Cr": 3.09}], "their_moment_within_spheres_in_the_crystal_μB": [{"Mn": 3.38, "Cr": 2.88}, {"Mn": 3.38, "Cr": 2.88}]}, "structure": {"cell": {"a": 3.107, "c": 8.731}, "sites": [["Cr", "2a", 0, 0, 0], ["Mn", "2a", 0, 0, 0.3448], ["Al", "2a", 0, 0, 0.6751]], "relaxed_in": "r²SCAN", "starting_structure": "a calculated one from the Alexandria database", "slab": {"atoms": 24, "thickness_A": 11.7, "surface_cell": {"a": 3.11, "b": 9.27, "gamma": 90.0}}}, "ground_state": {"method": "r²SCAN", "program": "dft", "energy_above_hull_meV_per_atom": 63, "magnetic_order": "antiferromagnetic"}, "notes_on_the_results": {"notes": ["Another cut of this face gives 1.86 J/m², as the mean of its two sides."]}, "run_times": {"this_property": ["The learned potential PET-OMat, first guess at the structure, which DFT may not use (6 atoms): 11 s on 4 vCPUs (AMD EPYC).", "The learned potential PET-OMat, screening and relaxations of candidate slabs, 3 runs (at most 96 atoms): from 23 s (1 face) to 1.7 min (12 faces) on 16 vCPUs (AMD EPYC), summing to 2.6 min.", "r²SCAN relaxation in a fixed cell, 4 runs (spin-polarised, cell with vacuum): from 12 s (12 atoms, 144 k-points, 4 steps) to 44 s (36 atoms, 45 k-points, 4 steps) on 16 vCPUs, summing to 2.0 min.", "r²SCAN single point, 7 runs (spin-polarised): from 14 s (6 atoms, 2,730 k-points) to 2.3 min (36 atoms, 91 k-points, cell with vacuum) on 16 vCPUs, summing to 7.4 min.", "Together these used 3.2 vCPU-hours.", "These runs were for 4 cuts of its faces together."]}}